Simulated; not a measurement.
{"formula": "Mg2MnN3", "space_group": "Cmc2_1", "property": "band gap and magnetic moments under pressure", "method": {"name": "r²SCAN, from cells of slightly less and more volume with the shape and atoms relaxed, at 0 K", "program": "dft", "known_error": "In our tests of r²SCAN on nine mostly stiff crystals without moments, the gap's dE/d ln V was on average 1.0 eV from the measured one and its dE/dP 7 meV per GPa, though a soft crystal's error per GPa can be many times that, and those tests say nothing of a magnet's slopes."}, "notes": ["The remaining notes are on the crystal's structure and ground state.", "r²SCAN can choose the wrong magnetic order, or give one to a crystal that really has none."], "caution": "The crystal's structure or ground state is in some doubt; see the notes after the results.", "values": {"gap_slope_with_pressure_meV_per_GPa": null, "gap_slope_with_log_volume_eV": null, "least_direct_gap_slope_with_log_volume_eV": null, "log_moment_slope_with_log_volume": null, "hydrostatic_bulk_modulus_GPa": null}, "structure": {"cell": {"a": 9.894, "b": 5.77, "c": 4.913}, "sites": [["Mg", "8b", 0.1635, 0.1692, 0], ["Mn", "4a", 0, 0.3344, 0.4911], ["N", "4a", 0, 0.372, 0.1222], ["N", "8b", 0.1478, 0.1852, 0.5686]], "relaxed_in": "r²SCAN", "starting_structure": "a calculated one from the Materials Project"}, "ground_state": {"method": "r²SCAN", "program": "dft", "energy_above_hull_meV_per_atom": 110, "band_gap_eV": 0.68, "magnetic_order": "antiferromagnetic", "kind_of_order_is_decided_in_this_method": false}, "notes_on_the_results": {"notes": ["Under pressure the stress doesn't follow the strain smoothly, as happens near a transition, so the numbers that follow may be far off, and don't count as results. With 2% less and more volume (steps of 0.02 in ln V), and the shape and atoms relaxed, in the same magnetic order, the pressure changes by +0.38 and −3.14 GPa, which is a bulk modulus of 87.9 GPa. Each 1% of volume changes a by −0.21%, b by −0.40% and c by 1.61%. The r²SCAN gap changes by +82 meV when squeezed and by −42 meV when stretched. Those make no single slope, as the bottom of the conduction bands moves to another k-point when squeezed. The squeezed side alone gives a dE/d ln V of −4.11 eV and the stretched side −2.09, and neither counts as a result. The least direct gap changes by +39 meV when squeezed and by −36 meV when stretched, so its dE/d ln V is −1.88 eV and its dE/dP is 21.3 meV per GPa. The integral of the spin density's size, which is 0.39 μB per atom, changes by −0.33% when squeezed and by +0.61% when stretched, so d ln m/d ln V is 0.23.", "The remaining notes are on the crystal's structure and ground state.", "The magnetic order is undecided, since the lowest states are too close to rank with confidence.", "The gap depends on the order: in r²SCAN and on the same k-points, another state, with a net moment of 2.0 μB per formula unit, has a gap that is 0.28 eV narrower.", "Without a U, the gap in r²SCAN of a compound with moments on an open d shell can be several times too narrow."]}, "run_times": {"this_property": ["r²SCAN relaxation in a fixed cell, 9 runs (24 atoms, 128 k-points, spin-polarised): from 33 s (5 steps) to 81 s (4 steps) on 16 vCPUs, summing to 8.9 min.", "r²SCAN single point with band energies, 3 runs (24 atoms, 128 k-points, spin-polarised): from 26 s to 40 s (both of those: bands at 43 k-points) on 16 vCPUs (Intel Xeon), summing to 94 s.", "Together these used 2.8 vCPU-hours."]}}